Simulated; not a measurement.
{"property": "binding energies and charge levels of a defect pair", "host": "rutile TiO₂", "formula": "TiO2", "space_group": "P4_2/mnm", "defect": "Ga on a site of Ti next to Nb on a site of Ti", "symbol": "Ga_Ti–Nb_Ti", "method": "The defects' values and the gaps are calculated by DFT, and not measured. The main ones are the hybrid HSE06's, with r²SCAN's beside them where those were obtained. The program is the DFT code, a plane-wave PAW code, at 420 eV, with one mean-value k-point in each supercell. In every functional the cell is held at r²SCAN's lattice, and the host's sites and the distances between them are r²SCAN's. At each charge r²SCAN relaxed many starts in the small cell (sites, bonds made or broken, spins and random moves), and the best of those in the main cell. HSE06 then relaxed the best few at the charges that might be stable, with further starts where a carrier might settle on one atom. Charged cells have Kumagai and Oba's correction (Phys. Rev. B 89, 195205), by our own code, with the static permittivity. Band edges are the perfect crystal's in the same functional, a hybrid's from a coarse mesh plus r²SCAN's change to a fine one, and they aren't shifted to the measured gap. As a check of the size, r²SCAN's lowest structures were relaxed again in the large cell. There is no spin–orbit coupling, dispersion term or vibrational energy. Each run's spin is collinear and fixed. Open shells with no net spin were tried only on dangling bonds in a covalent crystal, or where some moments had turned over by themselves. Holes on separate anions were mostly tried only with parallel spins, so their net spin is undecided.", "known_error": "Against 60 measured levels of pairs, most of them in Si and none a deep one in an oxide, this method's HSE06 missed by 0.09 eV on average and by at most 0.42, so close levels or spins may be in the wrong order, and 14 of the 60 came out metastable or at or beyond a band's edge. Against 18 measured binding energies HSE06 missed by 0.21 eV on average and by at most 0.74, nearly always binding too strongly. Other functionals' values weren't checked against measurements. Levels in wide-gap oxides and nitrides are probably less sure, since they move with the share of exact exchange. The large cell moved about 95% of r²SCAN's levels and bindings by 0.09 eV or less, though it tends to move a layered host's further. Searching 61 defects again, with three times the random moves, found a lower state in HSE06 for 5 of them, by 0.2 to 0.5 eV, and at 7 of 183 stable charges.", "definitions": "The two parts are nearest neighbours of their kinds of site, and an interstitial lies beside its partner or on an atom beside it. A binding energy is the separate parts' energy less the pair's, so it's positive where they attract. At a fixed charge the parts share it in the cheapest way that their counted states allow, which may leave a hole (h⁺) or an electron (e⁻) to the crystal. At a given Fermi level each has its own stable charge, and electrons come and go at that level. A neutral defect is the lowest of its neutral state and its charged ones with their carriers given to the crystal, at the band's edge or self-trapped. Each charge has the lowest sites, shape and spin that were found for it, so a level may join states on unlike sites. Levels are thermodynamic. Stable charges, structures and unlabelled values are HSE06's. A level at or just beyond an edge is of a localised state, and may lie inside the real gap, above all where HSE06's is too narrow. Another functional's values are for the same charges, from its own valence band, and may lie outside its own gap. They're left out where no such state was obtained in it, or its lowest isn't counted. A state isn't counted if a carrier has over 30% of its weight spread on the far half of the atoms, so shallow, hydrogen-like levels are missing, and such a donor or acceptor shows as charged across the gap. Nor is one in which the host breaks down at an extreme charge, by joining its anions with more holes than the parts bring or by further atoms leaving their sites, though most that have a milder charge's shape do count, as do most pairs with v_O at +2. Such states weren't searched in full. A state's energy is its cell's less the perfect cell's, with its electrons exchanged at the valence band's top and no reservoir for its atoms. Its nearest atoms are in Å from its middle. An atom's moment is the spin in its share of the cell, which can be a neighbour's dangling bond's. A small v is a vacancy.", "notes_with_values_in_HSE06_unless_they_name_another_method": ["Some of these results are doubtful; see the notes after them."], "band_gap_eV": {"HSE06": 3.38, "r2SCAN": 2.22}, "binding_energies": {"at_fixed_charge": [{"reaction": "Ga_Ti(0) + Nb_Ti(+1) → Ga_Ti–Nb_Ti(+1)", "binding_eV": {"HSE06": 0.01}}, {"reaction": "Ga_Ti(-1) + Nb_Ti(+1) → Ga_Ti–Nb_Ti(0)", "binding_eV": {"HSE06": 0.0, "r2SCAN": 0.01, "r2SCAN_in_the_large_cell": 0.02}}, {"reaction": "Ga_Ti(-1) + Nb_Ti(0) → Ga_Ti–Nb_Ti(-1)", "binding_eV": {"HSE06": 0.09}}], "by_fermi_level_in_HSE06": [{"fermi_level": "the host's own trapped hole's", "reaction": "Ga_Ti(+1) + Nb_Ti(+1) + e⁻ → Ga_Ti–Nb_Ti(+1)", "binding_eV": {"HSE06": -0.05}}, {"fermi_level": "mid-gap", "reaction": "Ga_Ti(-1) + Nb_Ti(+1) → Ga_Ti–Nb_Ti(0)", "binding_eV": {"HSE06": 0.0}}, {"fermi_level": "the host's own trapped electron's", "reaction": "Ga_Ti(-1) + Nb_Ti(0) → Ga_Ti–Nb_Ti(-1)", "binding_eV": {"HSE06": 0.09}}], "between_neutral_defects_in_HSE06": {"binding_eV": {"HSE06": 2.88}, "with_their_carriers_in_the_crystal": []}}, "stable_charges_in_HSE06": [1, 0, -1], "charge_transition_levels": [{"transition": "(+1/0)", "above_valence_band_eV": {"HSE06": 0.3}, "below_conduction_band_in_HSE06_eV": 3.09}, {"transition": "(0/-1)", "above_valence_band_eV": {"HSE06": 3.08}, "below_conduction_band_in_HSE06_eV": 0.31}], "parts_alone": {"Ga_Ti": {"stable_charges_in_HSE06": [1, 0, -1], "charge_transition_levels": [{"transition": "(+1/0)", "above_valence_band_eV": {"HSE06": 0.26}, "below_conduction_band_in_HSE06_eV": 3.12}, {"transition": "(0/-1)", "above_valence_band_eV": {"HSE06": 0.29}, "below_conduction_band_in_HSE06_eV": 3.09}]}, "Nb_Ti": {"stable_charges_in_HSE06": [1, 0], "charge_transition_levels": [{"transition": "(+1/0)", "above_valence_band_eV": {"HSE06": 3.16}, "below_conduction_band_in_HSE06_eV": 0.22}]}}, "states": [{"method": "HSE06", "charge": 1, "stable_for_fermi_levels_eV": [0.0, 0.3], "net_spin_μB": 1, "structure": "One Ga lies on a 6-fold site of Ti, with 6 O at 1.94 to 2.03 Å. One Nb lies on a 6-fold site of Ti, with 6 O at 1.91 to 2.03 Å. Those two atoms are 3.51 Å apart. Its largest moments, in μB, are 0.89 on O.", "energy_eV": {"HSE06": -3335.16}, "of_which_Kumagai_Oba_correction_eV": 0.024, "nearest_atoms": ["Ga 1.09 -1.15 -0.76", "Nb -1.09 1.15 0.76", "O -0.28 2.01 -0.74", "O -0.28 2.01 2.27", "O 0.20 -0.28 -2.24", "O 0.23 -0.29 0.78", "O 2.02 -2.09 -2.22", "O 2.53 0.21 -0.70", "O -0.27 -2.60 -0.71", "O -2.58 2.51 0.77", "O -2.08 0.21 -0.73", "O -2.08 0.21 2.26", "O 2.04 -2.11 0.76"]}, {"method": "HSE06", "charge": 0, "stable_for_fermi_levels_eV": [0.3, 3.08], "net_spin_μB": 0, "structure": "One Ga lies on a 6-fold site of Ti, with 6 O at 1.96 to 2.01 Å. One Nb lies on a 6-fold site of Ti, with 6 O at 1.92 to 2.06 Å. Those two atoms are 3.54 Å apart.", "energy_eV": {"HSE06": -3334.862}, "of_which_Kumagai_Oba_correction_eV": 0, "nearest_atoms": ["Ga 1.13 -1.15 -0.74", "Nb -1.13 1.15 0.74", "O 0.21 -0.23 0.76", "O -0.29 2.07 -0.75", "O -0.29 2.08 2.24", "O 2.02 -2.04 -2.24", "O 2.02 -2.04 0.77", "O -2.09 0.27 -0.74", "O 0.20 -0.23 -2.23", "O -2.10 0.27 2.24", "O -0.30 -2.55 -0.73", "O 2.53 0.29 -0.73", "O -2.60 2.58 0.75"], "next_state_found": {"method": "HSE06", "higher_by_eV": {"HSE06": 0.03}, "net_spin_μB": 0, "structure": "One Ga lies on a 6-fold site of Ti, with 6 O at 1.96 to 2.01 Å. One Nb lies on a 6-fold site of Ti, with 6 O at 1.91 to 2.02 Å. Those two atoms are 3.00 Å apart."}}, {"method": "HSE06", "charge": -1, "stable_for_fermi_levels_eV": [3.08, 3.38], "net_spin_μB": 1, "structure": "One Ga lies on a 6-fold site of Ti, with 6 O at 1.96 to 2.00 Å. One Nb lies on a 6-fold site of Ti, with 6 O at 1.92 to 2.08 Å. Those two atoms are 3.55 Å apart. Its largest moments, in μB, are 0.72 on Ti.", "energy_eV": {"HSE06": -3331.784}, "of_which_Kumagai_Oba_correction_eV": -0.05, "nearest_atoms": ["Ga 1.13 -1.14 -0.76", "Nb -1.13 1.14 0.76", "O -0.25 2.14 2.15", "O 0.22 -0.23 0.73", "O -2.14 0.25 2.14", "O 2.02 -2.03 -2.26", "O 2.02 -2.03 0.75", "O 0.21 -0.22 -2.26", "O -0.29 2.08 -0.79", "O 2.52 0.30 -0.76", "O -0.31 -2.53 -0.76", "O -2.09 0.28 -0.79", "O -2.61 2.59 0.72", "Ti -1.19 1.18 3.70"]}], "search": {"charges_tried": [-2, -1, 0, 1, 2, 3], "r2SCAN_relaxations_in_the_small_cell": 248, "r2SCAN_relaxations_in_the_main_cell": 11, "HSE06_relaxations": 12}, "host_crystal": {"lattice": "relaxed in r²SCAN", "primitive_cell_Å": ["0.0000 0.0000 2.9535", "4.5969 0.0000 0.0000", "0.0000 4.5969 0.0000"], "atoms_Å": ["Ti 0.0000 0.0000 0.0000", "Ti 2.2985 2.2985 1.4767", "O 1.4004 1.4004 0.0000", "O 3.1965 3.1965 0.0000", "O 0.8980 3.6989 1.4767", "O 3.6989 0.8980 1.4767"], "static_permittivity_in_r2SCAN_xx_yy_zz": ["taken as 300, since a polar vibration is very soft", "taken as 300, since a polar vibration is very soft", "taken as 300, since a polar vibration is very soft"], "supercells": {"small": {"atoms": 78, "nearest_image_Å": 9.7}, "main": {"atoms": 144, "nearest_image_Å": 12.8, "matrix": [[3, 0, 2], [-3, 2, 0], [-3, 0, 2]], "k_point": [0.23, -0.23, 0.25]}, "large": {"atoms": 324, "nearest_image_Å": 16.4}}}, "notes_on_the_results": {"notes_with_values_in_HSE06_unless_they_name_another_method": ["This host has a very soft polar vibration, so its defects' energies depend more than most on the cell and the lattice.", "In HSE06 the host traps a hole by itself, 0.20 eV from the band's edge, so a further one that a defect holds no more than 0.05 eV deeper isn't counted.", "In HSE06 the host traps an electron by itself, 0.10 eV from the band's edge, so a further one that a defect holds no more than 0.05 eV deeper isn't counted."]}, "run_times": ["search of many r²SCAN relaxations, four at a time, in the small cell, 9 runs (78 atoms): 315 to 1,104 s each on 16 vCPUs (AMD EPYC, Intel Xeon).", "r²SCAN relaxation, in the main cell, 12 runs: 44 to 414 s each on 8 vCPUs (AMD EPYC).", "HSE06 band edges, in the primitive cell (6 atoms): 9 s on 32 vCPUs (AMD EPYC).", "r²SCAN band edges, in the primitive cell, 2 runs (6 atoms): 6 to 11 s each on 32 vCPUs (AMD EPYC).", "HSE06 relaxation, in the main cell, 13 runs: 6 to 21 s each on one H100.", "r²SCAN relaxation, in the large cell: 66 s on 32 vCPUs (AMD EPYC).", "r²SCAN relaxation, in the large cell: 9 s on one H100."]}